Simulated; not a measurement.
{"formula": "KSnP", "space_group": "P6_3mc", "property": "spin–orbit splittings at the band edges", "method": {"name": "r²SCAN with spin–orbit coupling", "program": "dft", "known_error": "In our tests on 11 semiconductors with no atom heavier than tellurium, r²SCAN's split-off energies were typically 5% under the measured ones (in Carrier and Wei, arXiv:cond-mat/0403409), while its gaps are usually too narrow, and its spin splittings have had only one test against measurement (Sakano et al., arXiv:1205.3005)."}, "notes": ["The bands, and so the gap, were made self-consistent with spin–orbit coupling, with no atom moved.", "Coordinates of k are in the reciprocal axes of the conventional cell.", "The remaining notes are on the crystal's structure and ground state.", "The gap in r²SCAN+rVV10 is typically 20 to 30% too narrow, by our tests."], "values": {"r²SCAN_gap_without_the_coupling_eV": 1.19, "r²SCAN_gap_with_the_coupling_eV": 1.16, "valence_top_at": "near k = (0.03, 0, 0)", "conduction_bottom_at": "near k = (0.36, 0, 0)", "valence_spin_splitting_meV": 7, "valence_spin_splitting_coefficient_α_eV_Å": 0.1, "conduction_spin_splitting_meV": 47}, "structure": {"cell": {"a": 3.99, "c": 12.649}, "sites": [["K", "2b", "1/3", "2/3", 0], ["Sn", "2a", 0, 0, 0.2247], ["P", "2b", "1/3", "2/3", 0.3246]], "relaxed_in": "r²SCAN+rVV10", "starting_structure": "a calculated one, made by putting other elements into a structure from the Materials Project or the Crystallography Open Database and relaxing it with the learned potential PET-OMat"}, "ground_state": {"method": "r²SCAN+rVV10", "program": "dft", "energy_above_hull_meV_per_atom": 0, "magnetic_order": "none"}, "notes_on_the_results": {"notes": ["Without the coupling, neither edge is a threefold level that lies clear of the other bands, so no split-off energy is given.", "Spins at the valence edge: the band's two branches lie 7.1 meV apart. The edge lies 0.051 Å⁻¹ from Γ, where time reversal makes them meet, and 4.0 meV higher than the band there. Near Γ they part by 2αk, with a linear coefficient α of 0.10 eV Å across [0 0 1] and next to nothing along it. The spins circle round the point at right angles to k, in Rashba's pattern. Their component along any one axis makes up at most 50% of their squared length, with each direction of k weighted by its splitting squared. Rashba's pattern makes up 100% of the spins' squared length, with the same weights.", "Spins at the conduction edge: the band's two branches lie 47 meV apart. The edge is a valley away from the k-points at which time reversal makes them meet, so it has no linear coefficient. Of such points the band comes nearest to the edge at Γ, 124 meV higher, near which its branches part by 2αk, with α of 0.31 eV Å across [0 0 1] and next to nothing along it."]}, "run_times": {"this_property": ["r²SCAN single point, 2 runs (6 atoms): 8 s (72 k-points) and 11 s (300 k-points) on 4 vCPUs (Intel Xeon).", "r²SCAN single point with band energies, 2 runs (6 atoms, 72 k-points): 10 s (bands at 13 k-points) and 16 s (bands at 64 k-points) on 4 vCPUs (Intel Xeon).", "r²SCAN+SOC single point with band energies (6 atoms, 72 k-points, with a search for the band edges over many further k-points): 8 s on 16 vCPUs (AMD EPYC).", "Together these used 5.1 vCPU-minutes."]}}